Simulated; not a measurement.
{"formula": "Hf3ZrO8", "space_group": "I-42m", "property": "point defect", "of": {"defect": "O vacancy", "site": ["O", "8i", 0.2498, 0.2498, 0.3478]}, "method": {"name": "HSE06 supercell at one k-point, with the atoms relaxed from where r²SCAN left them after a search in PBEsol, and corrected for its size, with r²SCAN's changes of energy in a larger supercell of 144 atoms", "program": "VASP 6.6.1, with our DFT code for the band gap and the permittivities, and pydefect 0.10.1 for the correction", "known_error": "Seven anion vacancies' levels were 0.5 eV from measured ones on average; those tests had no larger supercell and no relaxation in the hybrid."}, "notes": ["An element's sites are numbered in the order in which the structure lists them.", "The remaining notes are on the crystal's structure and ground state.", "The gap in r²SCAN is typically 20 to 30% too narrow, by our tests."], "caution": "Some of these results are doubtful; see the notes after them.", "structure": {"cell": {"a": 5.067, "c": 10.419}, "sites": [["Hf", "2a", 0, 0, 0], ["Hf", "4d", 0, 0.5, 0.25], ["Zr", "2b", 0, 0, 0.5], ["O", "8i", 0.2487, 0.2487, 0.0985], ["O", "8i", 0.2498, 0.2498, 0.3478]], "relaxed_in": "r²SCAN", "starting_structure": "an ordered model of a disordered alloy, made by putting other elements into a structure from the Materials Project or the Crystallography Open Database and relaxing it with the learned potential PET-OMat"}, "values": {"host_band_gap_eV": 6.17, "stable_charges": [2, 0], "further_charges_may_be_stable": true, "transition_levels": [{"charges": "+2/0", "above_valence_band_eV": 4.65, "below_conduction_band_eV": 1.53}]}, "ground_state": {"method": "r²SCAN", "program": "our DFT code", "energy_above_hull_meV_per_atom": 43, "magnetic_order": "none"}, "notes_on_the_results": {"notes": ["Charges from +2 to −4 were calculated, in a supercell of 60 atoms whose images lie 9.6 Å apart. There, at one mean-value k-point, away from Γ, VASP relaxed 33 defect structures with PBEsol, and then, with r²SCAN, the best at each charge that the defect held. A relaxation stops, often at its first step in the second functional, once it is predicted to gain under 4 meV more in the first or 8 meV in the second, and that gain is counted. One that runs out of steps may have up to 50 meV left. The size correction (after Kumagai and Oba) uses a static permittivity of 17 to 129 by axis. Each of two sites of O had its own search through the charges. The numbers here are for the site O2, on which the defect costs least in r²SCAN, to within 0.1 eV, in mid-gap.", "VASP then relaxed the perfect cell and seven of the defect's structures in HSE06, on the same lattice. The perfect cell's atoms hardly moved. The valence-band top is the perfect cell's highest level, moved by r²SCAN's step from its k-point to the true top. The gap of 6.17 eV is HSE06's by our DFT code on r²SCAN's structure, plus the 0.02 eV by which relaxing widened it at the cell's k-point. These values leave out spin–orbit coupling, which hardly changes the ground state's gap.", "The study in r²SCAN has these doubts. A charge more negative than −2 would be unusual for this defect, and isn't counted. Whether a charge more negative than 0 is stable isn't known, since that turns on an energy that this method can't give. The hybrid started only from its structures, so a level beside a charge of −4 isn't settled here either.", "With r²SCAN, VASP also relaxed the states that are stable or nearly so in a larger supercell, of 144 atoms whose images lie 11.9 Å apart, and corrected them likewise. That changed their energies by −0.03 eV at +2, −0.05 eV at +1, −0.05 eV at 0, −0.10 eV at −1, −0.39 eV at −2, −0.21 eV at −3 and −0.47 eV at −4. HSE06 wasn't run in that cell, and its energies at those charges are given the same changes. A still larger cell might move a level by up to as much again, either way.", "As the Fermi level rises through the gap, the defect's charge seems to go from +2 to 0, then −4. (+2/0) lies 4.65 eV above the valence-band top and 1.53 eV below the conduction-band bottom. It takes more than one electron at once (negative U), and there the charge +1 lies 0.11 eV higher. (0/−4) isn't settled, and came out 5.13 eV above the valence-band top and 1.04 eV below the conduction-band bottom. It takes more than one electron at once (negative U), and there the charge −1 lies 0.18 eV higher, −2 lies 0.10 eV higher and −3 lies 0.23 eV higher.", "Counting from the valence-band top, the study from r²SCAN's energies, in HSE06's gap of 6.15 eV on r²SCAN's structure, has (+2/0) at 4.56 eV; (0/−4) at 5.07 eV. Not all of that study's levels are settled.", "At a charge of +2, its 3 nearest Hf (at first 2.06 to 2.40 Å away) move about 0.2 Å outwards, and its nearest Zr (at first 2.39 Å away) moves about 0.15 Å outwards. At a charge of 0, its 3 nearest Hf (at first 2.06 to 2.40 Å away) move about 0.05 Å inwards, and its nearest Zr (at first 2.39 Å away) moves by under 0.05 Å on average. At a charge of −4, its 3 nearest Hf (at first 2.06 to 2.40 Å away) move about 0.3 Å inwards, and its nearest Zr (at first 2.39 Å away) moves about 0.2 Å inwards.", "The defect's own relaxation in HSE06 gained 0.01 eV at +2, 0.00 eV at +1, 0.00 eV at 0, 0.01 eV at −1, 0.01 eV at −2, 0.02 eV at −3 and 0.02 eV at −4.", "The following capture's numbers are only for information, and aren't settled, since one of its two states isn't counted as stable. At a charge of 0 the defect can capture a hole from the valence-band top, which frees 4.53 eV. The atoms then move, by 4.7 amu^½ Å in mass-weighted distance, and give 1.35 eV to phonons, so the emission peaks at 3.19 eV. Of that relaxation, 0.43 eV is the correction for the cell's size, mostly for the ions' polarisation beyond it. The motion and its forces are only those within the cell. By the forces that set off that motion, the phonons' mean energy is 46 meV, and so the Huang–Rhys factor is 29. That makes the band 0.59 eV wide at half its height in the cold, and 0.70 eV at 300 K. The two states' parabolas cross 1.9 eV up, which is the classical barrier to capture without light. Any error in HSE06's gap passes into these energies. This capture is at the level (+1/0), 4.53 eV above the valence-band top and 1.64 eV below the conduction-band bottom. That isn't among the levels above, since the state at a charge of +1 misses being stable by 0.11 eV where it comes nearest. In that state, with one unpaired electron and 59% of the atoms' spin on two Hf, its 3 nearest Hf (at first 2.06 to 2.40 Å away) move about 0.1 Å outwards, and its nearest Zr (at first 2.39 Å away) moves about 0.05 Å outwards.", "At a charge of −4 the defect has more electrons than its kind usually holds. The extra electrons may be trapped on the host's atoms beside it, and no run shows whether they would be lower if trapped far away.", "The levels on the other site are only for information, and are from r²SCAN's energies in the first supercell, counted from HSE06's valence-band top. On O1 it costs 0.10 eV more in mid-gap, and has (+2/0) at 4.45 eV; (0/−3) at 5.11 eV; (−3/−4) at 5.17 eV.", "HSE06 often makes so wide a gap too narrow, by a few tenths of an eV or, in the widest, by over 2 eV, so levels may lie further from one edge or both than is given, and one just inside the true gap may be missed."]}, "run_times": {"this_property": ["Our DFT code, HSE06 single point with band energies (12 atoms, 75 k-points, bands at 6 k-points): 74 s on 16 vCPUs (AMD EPYC).", "Our DFT code, r²SCAN single point with band energies (12 atoms, 147 k-points, bands at 4 k-points): 9 s on 4 vCPUs (AMD EPYC).", "Our DFT code, r²SCAN DFPT Γ-point phonons, permittivity and Born charges with their ground state (12 atoms, 75 k-points, further k-points of its own for the field's response): 20 s on 16 vCPUs (AMD EPYC).", "pydefect, finite-size charge corrections, 55 runs: 2 to 3 s each on 4 vCPUs, summing to 2.2 min.", "Its runs, timed or not, include those on the perfect crystal, and the semilocal search for the defect's structures."]}}